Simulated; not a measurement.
{"formula": "RbCaCeBr6", "space_group": "P-31c", "property": "relaxed structure and formation energy", "method": {"name": "r²SCAN+U (U = 1 eV on Ce)", "program": "dft", "known_error": "On oxides and halides of Ce and uranium in our tests, it missed measured formation enthalpies by 0.04 eV per atom on average."}, "notes": ["A learned potential took the relaxation's first steps, and DFT finished it. No distortion of lower symmetry was looked for, except any that an order of spins or orbitals brings, so the crystal may be unstable against one.", "The hull is built from a list of measured and predicted phases of these elements, in the same method. Most of those were relaxed by a learned potential and then loosely by DFT, which in a few left the potential's cell as it was.", "The energies of the metals with a U, and of O₂, F₂ and Cl₂, each have a shift that is fitted to measured formation enthalpies.", "The formation energy is relative to bcc Rb, fcc Ca, Ce's fitted energy and solid Br₂.", "Our list of phases has no other structure of this formula, so none was compared.", "The electrons with a U may settle in several states, and this is the lowest that a search found in this cell. The moment on Ce is the spin alone, without the orbital moment, which opposes the spin and is usually larger.", "In our tests on UO₂, CeO₂ and CeF₃, the gap in r²SCAN+U was about 1 to 3 eV too narrow (against the measured gaps in Chen and Kaltsoyannis, J. Phys. Chem. C 126, 11426, 2022; Lukens et al., Chemical Science, 2023; and Itoh et al., Journal of Luminescence, 2009).", "r²SCAN+U can choose the wrong magnetic order, or give one to a crystal that really has none."], "caution": "Some of these results are doubtful; see the notes after them.", "values": {"formation_energy_eV_per_atom": -2.221, "energy_above_hull_meV_per_atom": 16, "band_gap_eV": 2.14, "gap_is_direct": true, "least_direct_gap_eV": 2.14, "density_g_per_cm3": 3.39, "volume_Å3_per_atom": 40.59, "magnetic_order": "ferromagnetic", "kind_of_order_is_decided_in_this_method": false, "net_moment_μB_per_formula_unit": 1.0, "dimensions_of_bonding": 3, "is_polar": false, "nearest_neighbours_Å": {"Ca–Br": 2.9, "Ce–Br": 2.93, "Rb–Br": 3.46}, "neighbours": {"Rb": "6 Br at 3.46 Å [RbBr₆ octahedron]", "Ca": "6 Br at 2.90 Å [CaBr₆ octahedron, angles 83 to 97°]", "Ce": "6 Br at 2.93 Å [CeBr₆ octahedron, angles 82 to 97°]", "Br": "1 Ca at 2.90 Å, 1 Ce at 2.93 Å and 1 Rb at 3.46 Å"}, "lowest_mixture_of_other_formulas": [{"formula": "Rb2CeBr5", "space_group": "Pnma", "share_of_atoms": 0.444, "formation_energy_eV_per_atom": -2.176, "structure_is_from": "the Materials Project"}, {"formula": "CaBr2", "space_group": "R-3m", "share_of_atoms": 0.333, "formation_energy_eV_per_atom": -2.313, "structure_is_from": "Alexandria"}, {"formula": "CeBr3", "space_group": "P6_3/m", "share_of_atoms": 0.222, "formation_energy_eV_per_atom": -2.246, "structure_is_from": "the Materials Project"}], "energy_above_that_mixture_meV_per_atom": 16}, "structure": {"cell": {"a": 7.585, "c": 14.665}, "sites": [["Rb", "2b", 0, 0, 0], ["Ca", "2c", "1/3", "2/3", 0.25], ["Ce", "2d", "2/3", "1/3", 0.25], ["Br", "12i", 0.0026, 0.373, 0.1369]], "relaxed_in": "r²SCAN+U (U = 1 eV on Ce)", "before_relaxation": {"source": "a calculated one from the Alexandria database", "space_group": "P-31c", "cell": {"a": 7.633, "c": 14.982}, "sites": [["Rb", "2b", 0, 0, 0], ["Ca", "2c", "1/3", "2/3", 0.25], ["Ce", "2d", "2/3", "1/3", 0.25], ["Br", "12i", 0.0011, 0.3737, 0.1388]]}}, "notes_on_the_results": {"notes": ["Through its 6 Br, Ca shares edges with 3 Ce. Through its 6 Br, Ce shares edges with 3 Ca. That count leaves out Rb.", "The CaBr₂ in the mixture lies 8 meV per atom below a measured form, which is in space group Pnnm (COD 4031227).", "The magnetic order is undecided, since the lowest states are too close to rank with confidence. The spins lie 7.6 Å or more apart and hardly couple, so they would be paramagnetic at all but the lowest temperatures.", "Occupations of the f shells' natural orbitals, out of 1 for each spin, with U = 1 eV on Ce: Ce, majority 1.00, 0.04, 0.03 × 2, 0.01 × 3 and minority 0.02 × 3, 0.01 × 3, 0.00.", "The band gap is direct, at M. Both edges of the gap belong to the majority spin."]}, "run_times": {"relaxation_and_ground_state": ["The learned potential PET-MAD, first guess at the structure, which DFT may not use (18 atoms): 14 s on 4 vCPUs (AMD EPYC).", "r²SCAN+U single point, 9 runs (18 atoms): from 41 s (12 k-points, spin-polarised, light settings) to 2.1 min (18 k-points, spin-polarised) on 4 vCPUs (Intel Xeon), summing to 13 min.", "r²SCAN+U single point, 4 runs (36 atoms, spin-polarised, light settings): from 24 s (6 k-points) to 39 s (16 k-points) on 16 vCPUs, summing to 2.1 min.", "r²SCAN+U search for the lowest filling of the orbitals, 2 runs (18 atoms, 4 k-points, spin-polarised, light settings): 42 to 52 s each on 4 vCPUs (Intel Xeon).", "r²SCAN+U relaxation, 3 runs (18 atoms, spin-polarised): from 55 s (75 k-points, 2 steps) to 2.8 min (18 k-points, 10 steps) on 16 vCPUs (Intel Xeon), summing to 5.8 min.", "r²SCAN+U single point with band energies, 2 runs (18 atoms, 75 k-points, spin-polarised): 55 s (bands at 33 k-points) and 62 s (bands at 30 k-points) on 16 vCPUs (Intel Xeon).", "Together these used 3.6 vCPU-hours."]}}